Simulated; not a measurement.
{"formula": "Hf3Ru4Ga", "space_group": "Pmmm", "property": "relaxed structure and formation energy", "method": {"name": "r²SCAN", "program": "dft", "known_error": "On alloys and other crystals with few anions or none in our tests, it missed measured formation enthalpies by 0.05 eV per atom and volumes by 1.5% on average. Its competing phases and elements may have used any of our builds. Put on one zero, their energies agreed within 0.13 meV per atom in nine of ten, but about one magnetic run in fifty ended in another state."}, "notes": ["A learned potential took the relaxation's first steps, and DFT finished it. No distortion of lower symmetry was looked for, except any that an order of spins or orbitals brings, so the crystal may be unstable against one.", "The values with spin–orbit coupling rest on a further run, with no atom moved. All the others leave it out.", "The hull is built from a list of measured and predicted phases of these elements, in the same method. Most of those were relaxed by a learned potential and then loosely by DFT, which in a few left the potential's cell as it was.", "In our tests the cohesive energies of 22 transition metals missed by 0.4 eV per atom on average, and a compound carries its elements' errors in proportion.", "The states at the Fermi level are averaged over about 0.1 eV.", "A label such as Hf1 counts that element's sites, in the structure's order.", "The formation energy is relative to hcp Hf, hcp Ru and α-Ga."], "values": {"formation_energy_eV_per_atom": -0.763, "energy_above_hull_meV_per_atom": 11, "cohesive_energy_eV_per_atom": 6.65, "band_gap_eV": 0.0, "states_at_fermi_level_per_eV_per_atom": 0.3, "unenhanced_sommerfeld_coefficient_mJ_per_K2_per_mol_of_atoms": 0.7, "density_g_per_cm3": 13.09, "volume_Å3_per_atom": 16.0, "magnetic_order": "none", "formation_energy_with_spin_orbit_eV_per_atom": -0.769, "band_gap_with_spin_orbit_eV": 0.0, "states_at_fermi_level_with_spin_orbit_per_eV_per_atom": 0.3, "dimensions_of_bonding": 3, "is_polar": false, "nearest_neighbours_Å": {"Hf–Ru": 2.67, "Ru–Ga": 2.72}, "neighbours": {"Hf1": "8 Ru (4 at 2.75 and 4 at 2.79 Å) and 6 Hf (2 at 3.22 and 4 at 3.23 Å)", "Hf2": "8 Ru (2 at 2.67, 4 at 2.75 and 2 at 2.84 Å), 2 Ga at 3.08 Å and 4 Hf (2 at 3.22 and 2 at 3.23 Å)", "Ru1": "8 Hf (4 at 2.75 and 4 at 2.84 Å) and 6 Ru (4 at 3.19 and 2 at 3.22 Å)", "Ru2": "4 Hf at 2.67 Å, 4 Ga at 2.75 Å and 6 Ru (4 at 3.12 and 2 at 3.22 Å)", "Ru3": "2 Ga at 2.72 Å, 6 Hf (4 at 2.75 and 2 at 2.79 Å) and 6 Ru (2 at 3.12, 2 at 3.19 and 2 at 3.22 Å)", "Ga": "8 Ru (4 at 2.72 and 4 at 2.75 Å) and 4 Hf at 3.08 Å"}, "shortest_distances_of_other_pairs_Å": {"Ga–Ga": 3.22}, "lowest_mixture_of_other_formulas": [{"formula": "Hf5Ru6Ga", "space_group": "Immm", "share_of_atoms": 0.833, "formation_energy_eV_per_atom": -0.809, "structure_is_by_analogy": true}, {"formula": "HfRu3Ga2", "space_group": "P-3m1", "share_of_atoms": 0.167, "formation_energy_eV_per_atom": -0.582, "structure_is_from": "Alexandria"}], "energy_above_that_mixture_meV_per_atom": 8}, "structure": {"cell": {"a": 3.216, "b": 4.455, "c": 8.935}, "sites": [["Hf", "1a", 0, 0, 0], ["Hf", "2r", 0, 0.5, 0.2617], ["Ru", "1f", 0.5, 0.5, 0], ["Ru", "1h", 0.5, 0.5, 0.5], ["Ru", "2s", 0.5, 0, 0.2551], ["Ga", "1c", 0, 0, 0.5]], "relaxed_in": "r²SCAN", "before_relaxation": {"source": "a calculated one from the Alexandria database", "space_group": "Pmmm", "cell": {"a": 3.231, "b": 4.485, "c": 8.99}, "sites": [["Hf", "1a", 0, 0, 0], ["Hf", "2r", 0, 0.5, 0.2615], ["Ru", "1f", 0.5, 0.5, 0], ["Ru", "1h", 0.5, 0.5, 0.5], ["Ru", "2s", 0.5, 0, 0.2544], ["Ga", "1c", 0, 0, 0.5]]}}, "notes_on_the_results": {"notes": ["The crystal lies 11 meV per atom above another structure of this formula, one built by analogy with a form of Hf₃Ru₄In, in space group R-3m. That structure has a formation energy of −0.774 eV per atom and 16.0 Å³ per atom, and is listed with 8 atoms in its primitive cell. On its own mesh of k-points, that structure's gap is zero in r²SCAN.", "The relaxed crystal is itself among the listed phases, one from Alexandria.", "No lower state came from starting with parallel spins."]}, "run_times": {"relaxation_and_ground_state": ["The learned potential PET-MAD, first guess at the structure, which DFT may not use (8 atoms): 8 s on 4 vCPUs (AMD EPYC).", "r²SCAN single point, 5 runs (8 atoms): from 5 s (240 k-points, light settings) to 40 s (640 k-points) on 4 vCPUs, summing to 88 s.", "r²SCAN relaxation, 2 runs (8 atoms): 18 s (288 k-points, 5 steps) and 48 s (640 k-points, 4 steps) on 4 vCPUs (Intel Xeon 6975P-C).", "r²SCAN single point with band energies (8 atoms, 378 k-points, bands at 296 k-points): 9 s on 16 vCPUs (AMD EPYC).", "r²SCAN single point with density of states (8 atoms, 180 k-points, 1,440-point k-mesh for the density of states): 24 s on 4 vCPUs (Intel Xeon 6975P-C).", "r²SCAN+SOC single point with density of states (8 atoms, 180 k-points, 1,440-point k-mesh for the density of states): 2.0 min on 4 vCPUs (Intel Xeon Platinum 8124M).", "Together these used 23 vCPU-minutes."]}}